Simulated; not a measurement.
{"film": "amorphous In–Ga oxide (In:Ga = 1:5)", "defect": "one H in an oxygen vacancy", "method": "Plane-wave PAW DFT in VASP 6.6.1, with the potentials In_d, Ga_d_GW, Zn, O and H, at 450 eV, in a periodic amorphous cell of about 72 metal atoms, made self-consistent at the one k-point (¼, ¼, ¼). Each run begins with a rough one in PBEsol, which in a charged cell gives a BRMIX warning, as it starts from neutral atoms. Every run is a single point at a structure that r²SCAN relaxed in our DFT code, in a cell that a learned potential had quenched. A defect's structure is a minimum from a search about one site. It needn't be the lowest there, nor its charge the stable one. The cell has one defect for about 100 O, and a uniform background cancels any charge. Its O are matched to the perfect film's by the least movement, which also names any vacant site, and a distance from the defect is from the nearest of that site and its H. r²SCAN and LAK are meta-GGAs, and HSE06 is a screened hybrid. A quadrupole coupling, as NMR sees it, is C_Q = eQV_zz/h, where V_zz is the largest principal value in size of the electric field gradient at the nucleus, with the atoms at rest and no spin. η is that tensor's asymmetry, from 0 to 1, and near 1 the sign of C_Q means little. Q is 2.85783 for ²H, −25.58 for ¹⁷O, 772 for ¹¹⁵In, 107 for ⁷¹Ga and 122 for ⁶⁷Zn, in mb (Pyykkö, Mol. Phys. 116, 1328, 2018), the last good to 8%. The cores are frozen, so their polarisation is left out. The atoms described are any H, any hydroxyl's O, the nearest metal to any H on metal and, where electrons are trapped, the nearby metal or pair of metals whose spheres gain most s electrons in r²SCAN. Beside an H, those must also match the metals that hold the electrons in our DFT code. If that leaves no O or no metal, the most changed one is added, which is that within 4 Å whose 1s level the defect moves most, up or down. In, Ga and Zn count as bonded to O within 2.65, 2.35 and 2.5 Å, and to H within 2.45, 2.2 and 2.25, and H to O within 1.3.", "film's_making": "The film is modelled by 8 cubic, periodic and stoichiometric cells of 180 atoms, with no surface and no hydrogen of their own. A learned potential cooled each from a melt, at 10 K/ps from 1,900 to 700 K, at no pressure. r²SCAN relaxed the cells to zero pressure, though a cube keeps a shear stress of about 1 GPa, and aged them: it put a vacancy (neutral, and +2) or a proton at each O, or a hydride beside each metal atom, relaxed, undid that and relaxed again, and kept any form that was over 0.04 eV lower with no O–O or metal–metal bond. A wider search can still find lower ones. A sputtered or ALD film isn't made so, and its structure may differ.", "known_errors": "Against PySCF's r²SCAN with all electrons in 11 small molecules, the gradients at In, Ga and Zn were on average 10 to 12% too small with the usual potentials, and 2 to 4% with semicore ones, which free the next s and p shells. With either they were about 4% too small at O, and 3% too large at H. In four cells of amorphous InGaZnO₄, semicore potentials raised In's by 10%, Ga's by 9% and Zn's by 4%. No value here is corrected for that. In five defects' cells with the usual potentials, a cutoff of 600 eV or four k-points moved an element's in r²SCAN by under 1% on average. No larger cell was tried, and no second code has repeated a film.", "lab_check": "Against seven measured couplings of Zn, Ga and O in crystalline oxides and hydroxides, r²SCAN's median miss was 20%, which misses our bar of 15%, LAK's 20% and HSE06's 18%. r²SCAN's were 20 to 26% too small at three Ga, 43% at the one Zn, and up to 17% too large at three O. With semicore potentials, which we tried afterwards, its median miss was 18%. We found none at In or H, or in a film.", "series": "Quadrupole couplings: single H atoms in oxygen vacancies in amorphous In–Ga oxide (In:Ga = 1:5)", "cell": {"name": "cell 6, site 127", "atoms_with_no_defect": "In12 Ga60 O108", "side_Å": 13.13, "film's_density_g/cm³": 5.5}, "charge": "−1", "hydrogen_is": "H on metal", "metals_about_the_vacant_site_in_the_perfect_film": "InGa2", "atoms_within_4_Å_of_the_defect_or_described_below,_by_their_numbers_in_this_cell,_xyz_in_Å": "the vacant site: -0.33 -1.23 -0.57; H 179: 0.00 0.00 0.00; Ga 63: -0.25 -0.82 -1.95; Ga 13: -0.09 -2.84 -0.68; In 7: -1.45 0.46 0.71; O 143: -0.38 1.06 -2.14; O 73: 1.46 -0.51 1.94; O 144: 2.55 0.06 -0.77; Ga 41: 2.33 -1.21 0.54; O 176: 1.62 -2.93 0.17; O 100: -1.29 -3.62 0.54; O 104: 1.38 -1.30 -2.82; O 103: -0.52 1.66 2.25; O 137: 1.04 2.70 -0.10; O 135: -1.62 -0.95 -3.29; O 158: -1.86 -0.95 2.30; O 165: -3.33 -0.28 -0.25; O 114: 0.26 -3.89 -2.17; Ga 71: 2.61 1.83 -0.09; Ga 25: 0.24 2.75 -1.67; Ga 67: 1.24 1.33 2.79; Ga 42: -1.59 -2.76 2.17; O 148: -2.66 2.24 0.65; O 75: 2.70 2.02 1.76; Ga 68: 1.80 -3.31 -3.11", "about_this_form": ["A wider search in r²SCAN has since found a lower form at this site and charge.", "Its H is bonded as at charge +1, and metals nearby trap the two further electrons. Except in Ga-rich films with no In, such forms nearly always lie over their site's form at +1 in HSE06, even with the Fermi level at the conduction edge."], "nuclei": [{"nucleus": "²H of atom 179", "is": "an H on metal", "neighbours_(and_how_many_O_each_metal_has)": "In at 1.68 Å (4 O), Ga at 2.13 Å (3 O); nearest O at 2.42 and 2.48 Å", "C_Q_MHz": {"r²SCAN": 0.074, "LAK": 0.077, "HSE06": 0.074}, "η": {"r²SCAN": 0.18, "LAK": 0.18, "HSE06": 0.19}}, {"nucleus": "¹⁷O of atom 143", "is": "the most changed O within 4 Å", "neighbours_(and_how_many_O_each_metal_has)": "Ga at 1.86 Å (4 O), Ga at 1.89 Å (3 O), In at 2.13 Å (6 O)", "from_the_defect_Å": 2.42, "in_the_perfect_film": "Ga at 1.86 Å (5 O), Ga at 1.87 Å (4 O), In at 2.22 Å (6 O)", "moved_from_there_Å": 0.74, "in_the_perfect_film_in_r²SCAN": {"C_Q_MHz": 4.84, "η": 0.54}, "C_Q_MHz": {"r²SCAN": -5.29, "LAK": -5.08, "HSE06": -5.42}, "η": {"r²SCAN": 0.67, "LAK": 0.61, "HSE06": 0.71}}, {"nucleus": "¹¹⁵In of atom 7", "is": "the nearest metal to an H on metal", "neighbours": "O at 2.15, 2.16, 2.16 and 2.23 Å; H at 1.68 Å; nearest metal Ga at 2.87 Å", "from_the_defect_Å": 1.68, "in_the_perfect_film": "O at 2.12, 2.14, 2.19, 2.21, 2.22 and 2.25 Å; nearest metal Ga at 2.95 Å", "moved_from_there_Å": 0.36, "in_the_perfect_film_in_r²SCAN": {"C_Q_MHz": -119, "η": 0.17}, "C_Q_MHz": {"r²SCAN": -384, "LAK": -379, "HSE06": -402}, "η": {"r²SCAN": 0.28, "LAK": 0.28, "HSE06": 0.28}}, {"nucleus": "⁷¹Ga of atom 63", "is": "a metal with a share of the trapped electrons", "neighbours": "O at 1.89, 1.92 and 1.92 Å; H at 2.13 Å; nearest metal Ga at 2.39 Å", "from_the_defect_Å": 1.44, "in_the_perfect_film": "O at 1.86, 1.86, 1.90, 1.91 and 2.14 Å; nearest metal Ga at 2.92 Å", "moved_from_there_Å": 0.55, "s_electrons_gained_in_r²SCAN": 0.12, "in_the_perfect_film_in_r²SCAN": {"C_Q_MHz": -16.0, "η": 0.83}, "C_Q_MHz": {"r²SCAN": -27.6, "LAK": -28.9, "HSE06": -28.9}, "η": {"r²SCAN": 0.26, "LAK": 0.24, "HSE06": 0.25}}, {"nucleus": "⁷¹Ga of atom 13", "is": "a metal with a share of the trapped electrons", "neighbours": "O at 1.85, 1.89 and 1.91 Å; nearest metal Ga at 2.39 Å", "from_the_defect_Å": 1.63, "in_the_perfect_film": "O at 1.82, 1.83, 1.84 and 1.84 Å; nearest metal Ga at 3.05 Å", "moved_from_there_Å": 0.29, "s_electrons_gained_in_r²SCAN": 0.12, "in_the_perfect_film_in_r²SCAN": {"C_Q_MHz": -10.5, "η": 0.78}, "C_Q_MHz": {"r²SCAN": -18.8, "LAK": -20.4, "HSE06": -19.8}, "η": {"r²SCAN": 0.89, "LAK": 0.82, "HSE06": 0.86}}], "other_atoms_within_4_Å": {"columns": "the atom (and its neighbours), its distance from the defect in Å, C_Q in MHz in the perfect film in r²SCAN, the same here in r²SCAN, LAK and HSE06, and η here in r²SCAN", "rows": ["O 73 (InGa2) 2.48 4.76 4.77 4.43 4.98 0.61", "O 144 (Ga3) 2.67 5.48 5.64 5.37 5.81 0.25", "Ga 41 (4 O) 2.68 24.7 22.5 22.7 23.4 0.85", "O 176 (Ga3) 2.69 5.29 5.70 5.35 5.90 0.63", "O 100 (Ga3) 2.80 4.86 5.62 5.24 5.75 0.25", "O 104 (Ga4) 2.84 -2.63 2.03 1.92 2.07 0.71", "O 103 (InGa2) 2.85 6.27 5.88 5.49 6.07 0.78", "O 137 (Ga2) 2.90 5.05 4.13 3.88 4.29 0.71", "O 135 (InGa2) 3.02 5.51 4.33 3.93 4.56 0.78", "O 158 (InGa2) 3.10 6.06 6.26 5.94 6.44 0.50", "O 165 (InGa2) 3.16 5.87 5.62 5.23 5.85 0.24", "O 114 (Ga3) 3.16 4.06 4.31 3.98 4.47 0.12", "Ga 71 (4 O) 3.18 -19.9 -22.2 -22.1 -23.1 0.47", "Ga 25 (4 O) 3.23 -15.0 -13.9 -13.9 -14.7 0.58", "Ga 67 (5 O) 3.33 -11.4 -16.6 -16.7 -17.1 0.41", "Ga 42 (4 O) 3.38 11.3 11.6 11.6 11.9 0.36", "O 148 (InGa2) 3.54 -5.02 5.11 4.73 5.28 0.90", "O 75 (Ga3) 3.81 4.82 4.72 4.48 4.83 0.11", "Ga 68 (5 O) 3.92 -10.5 -10.9 -10.9 -11.4 0.71"]}, "run_times": ["r²SCAN ground state, with core levels and field gradients, in VASP, 2 runs (180 atoms): 658 to 748 s each on 16 vCPUs (AMD EPYC, Intel Xeon).", "LAK ground state, with core levels and field gradients, in VASP (180 atoms): 712 s on 16 vCPUs (Intel Xeon).", "HSE06 ground state, with core levels and field gradients, in VASP (180 atoms): 2,329 s on 16 vCPUs (Intel Xeon)."]}